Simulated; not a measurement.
{"formula": "Cs2Fe2P3O8F7", "space_group": "Aea2", "property": "piezoelectric response", "method": {"name": "r²SCAN+U (U = 2.5 eV on Fe), from the Berry phases and stresses of strained cells, the Born charges and the vibrations at Γ, at 0 K", "program": "dft", "known_error": "In our tests of r²SCAN on three crystals like wurtzite, d₃₃ was 2 to 20% from the measured one, and a soft crystal's coefficients, or those whose electrons' and atoms' parts largely cancel, can be much further off; none of those tests was on a magnet."}, "notes": ["The remaining notes are on the crystal's structure and ground state.", "In our tests on oxides, the gap in r²SCAN with a U missed measured ones by 0.5 eV on average, and was about as often too wide as too narrow.", "r²SCAN+U can choose the wrong magnetic order, or give one to a crystal that really has none."], "caution": "Some of these results are doubtful; see the notes after them.", "structure": {"cell": {"a": 11.786, "b": 8.37, "c": 14.15}, "sites": [["Cs", "8b", 0.161, 0.1309, 0], ["Fe", "8b", 0.0653, 0.2856, 0.3115], ["P", "4a", 0, 0, 0.626], ["P", "8b", 0.1704, 0.421, 0.7686], ["O", "8b", 0.0191, 0.3468, 0.1755], ["O", "8b", 0.0892, 0.3146, 0.822], ["O", "8b", 0.1316, 0.0918, 0.2559], ["O", "8b", 0.2098, 0.4103, 0.3049], ["F", "4a", 0, 0, 0.8483], ["F", "8b", 0.0907, 0.2601, 0.441], ["F", "8b", 0.0994, 0.0178, 0.5551], ["F", "8b", 0.1758, 0.356, 0.6637]], "relaxed_in": "r²SCAN+U (U = 2.5 eV on Fe)", "starting_structure": "a calculated one from the Materials Project"}, "values": {"largest_longitudinal_e_C_per_m2": null, "largest_longitudinal_d_pC_per_N": null, "largest_shear_d_pC_per_N": null, "size_of_hydrostatic_d_pC_per_N": null, "largest_longitudinal_g_mV_m_per_N": null, "largest_thickness_coupling_k2_percent": null, "largest_shear_thickness_coupling_k2_percent": null, "largest_clamped_film_e31f_C_per_m2": null, "largest_harvesting_figure_GPa": null, "e_C_per_m2": null, "d_pC_per_N": null}, "ground_state": {"method": "r²SCAN+U", "program": "dft", "energy_above_hull_meV_per_atom": 10, "magnetic_order": "antiferromagnetic"}, "notes_on_the_results": {"notes": ["No reliable coefficients were found. The lowest vibration at Γ has a frequency of 25i cm⁻¹, which is within its error of zero, so the calculation can't tell whether the crystal would distort. That vibration's kinetic energy is 64% F and 17% O."]}, "run_times": {"this_property": ["r²SCAN+U finite-difference Γ-point phonons with their ground state (44 atoms, 18 k-points, spin-polarised): 56 min on 16 vCPUs (Intel Xeon).", "r²SCAN+U single point with Berry-phase polarisation, 69 runs (44 atoms, 18 k-points, spin-polarised): 23 to 80 s each on 16 vCPUs (Intel Xeon), summing to 51 min.", "HSE06 single point (44 atoms, 4 k-points, spin-polarised): 79 s on 16 vCPUs (Intel Xeon).", "HSE06 DFPT permittivity and Born charges with their ground state (44 atoms, 4 k-points, further k-points of its own for the field's response, spin-polarised): 14 min on 32 vCPUs (Intel Xeon).", "Together these used 36 vCPU-hours."]}}